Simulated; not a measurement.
{"formula": "PbMoO4", "space_group": "I4_1/a", "property": "orbital make-up of the electronic states", "method": {"name": "r²SCAN, with Löwdin's projections of the states", "program": "our DFT code", "known_error": "In our tests on 61 crystals, our DFT code and VASP agreed within 0.05 eV on a centre and 1 point on a share nine times in ten, but another choice of orbitals often changes a share by 10 to 60% of itself, and typically moves a centre by 0.1 eV, or by 0.3 for an early metal's d and 0.7 for a metal's p."}, "notes": ["Our DFT code projects the states on free atoms' orbitals, made orthogonal by Löwdin's method, and our own script averages over energy, so counts and shares are approximate.", "A shell's centre is the mean energy of the middle 80% of its filled states, over all its element's atoms, and its marks are the means around their 10% and 90% points. Its count includes its share of the bonds, so a formally empty shell has one too.", "What a shell has below the lowest energy that is counted, as in the 2s bands of N, O and F, is left out, so its count can be short.", "Energies are from the valence-band top, and states are counted down to −12 eV, or −17 for Pb 6s. A shell may have gaps between its marks, so its centre is a mean and needn't be a level. Weight in a distant band can pull a mark far out, and the centre too.", "The shares of the highest filled and the lowest empty state are means over any states that are degenerate with them. Those within 0.3 eV can differ, since a flatter band nearby can outweigh that state.", "The rest of the states lies in shells that aren't named, such as most elements' outer s, or in no orbital, as between the atoms. Most metals' empty p shells aren't projected on, so their neighbours' counts and shares take in part of that weight.", "These states are calculated without spin–orbit coupling, which would split Pb 6p.", "The remaining notes are on the crystal's structure and ground state.", "The gap in r²SCAN is typically 20 to 30% too narrow, by our tests.", "With spin–orbit coupling a gap in r²SCAN is usually too narrow, so it needn't be nearer the real one than the gap without."], "caution": "The crystal's structure or ground state is in some doubt; see the notes after the results.", "structure": {"origin_choice": 2, "cell": {"a": 5.455, "c": 12.065}, "sites": [["Pb", "4a", 0, 0.25, 0.125], ["Mo", "4b", 0, 0.25, 0.625], ["O", "16f", 0.1385, 0.0166, 0.7063]], "relaxed_in": "r²SCAN", "starting_structure": "a measured one from the Crystallography Open Database"}, "values": {"filled_shells": {"Pb 6s": {"electrons_per_atom": 1.9, "centre_eV": -5.16, "lower_mark_eV": -7.1, "upper_mark_eV": -0.5}, "Pb 6p": {"electrons_per_atom": 0.8, "centre_eV": -3.71, "lower_mark_eV": -5.2, "upper_mark_eV": -1.7}, "Mo 4d": {"electrons_per_atom": 3.4, "centre_eV": -4.26, "lower_mark_eV": -5.3, "upper_mark_eV": -2.9}, "O 2p": {"electrons_per_atom": 4.8, "centre_eV": -2.66, "lower_mark_eV": -4.9, "upper_mark_eV": -1.0}}, "shares_within_0.3_eV_of_the_valence_band_top_percent": {"O 2p": 70, "Pb 6s": 25, "Mo 4d": 2, "Pb 6p": 1, "the rest": 2}, "shares_within_0.3_eV_of_the_conduction_band_bottom_percent": {"Mo 4d": 53, "O 2p": 21, "Pb 6p": 21, "the rest": 5}, "shares_of_the_highest_filled_state_percent": {"O 2p": 71, "Pb 6s": 27, "the rest": 2}, "shares_of_the_lowest_empty_state_percent": {"Mo 4d": 53, "Pb 6p": 25, "O 2p": 17, "the rest": 5}}, "ground_state": {"method": "r²SCAN", "program": "our DFT code", "energy_above_hull_meV_per_atom": 0, "magnetic_order": "none"}, "notes_on_the_results": {"notes": ["The remaining notes are on the crystal's structure and ground state.", "Learned potentials relaxed some other structures of this formula and put them higher, and DFT didn't calculate them, so one may still be lower."]}, "run_times": {"this_property": ["Our DFT code, r²SCAN single point with density of states (12 atoms, 5×5×5 k-mesh, 11×11×11 k-mesh for the density of states): 13 s on 16 vCPUs (AMD EPYC)."]}}